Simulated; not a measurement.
{"formula": "BaGe4O9", "space_group": "P321", "property": "point defect", "of": {"defect": "Al on Ge's site", "site": ["Ge", "1a", 0, 0, 0]}, "method": {"name": "HSE06 supercell at one k-point, with the atoms relaxed from where r²SCAN left them after a search in PBEsol, and corrected for its size, with r²SCAN's changes of energy in a larger supercell of 168 atoms", "program": "VASP 6.6.1, with our DFT code for the band gap and the permittivities, and pydefect 0.10.1 for the correction", "known_error": "Only two deep acceptors' levels were checked, which were 0.06 and 0.13 eV deeper than measured; it binds localised holes less deeply than our study in r²SCAN, by up to 2 eV in the widest gaps; those tests had no larger supercell and no relaxation in the hybrid."}, "notes": ["Each charge's spin was chosen at a k-point that splits degenerate levels, and in PBEsol unless another came close there, so a higher one may be the true one. Only the nearest neighbours are listed, so longer bonds may be left out. An element's sites are numbered in the order in which the structure lists them.", "The remaining notes are on the crystal's structure and ground state.", "The gap in r²SCAN is typically 20 to 30% too narrow, by our tests."], "caution": "Some of these results are doubtful; see the notes after them.", "structure": {"cell": {"a": 11.649, "c": 4.755}, "sites": [["Ba", "3e", 0.332, 0, 0], ["Ge", "1a", 0, 0, 0], ["Ge", "2d", "1/3", "2/3", 0.1011], ["Ge", "3f", 0.821, 0, 0.5], ["Ge", "6g", 0.1498, 0.6625, 0.5916], ["O", "3f", 0.5179, 0, 0.5], ["O", "6g", 0.0636, 0.1518, 0.2352], ["O", "6g", 0.1115, 0.7868, 0.6916], ["O", "6g", 0.182, 0.5885, 0.8752], ["O", "6g", 0.2502, 0.5137, 0.3256]], "relaxed_in": "r²SCAN", "starting_structure": "a calculated one from the Materials Project"}, "values": {"host_band_gap_eV": 5.24, "stable_charges": null, "transition_levels": [{"charges": "+1/0", "above_valence_band_eV": null, "below_conduction_band_eV": null}, {"charges": "0/-1", "above_valence_band_eV": 0.99, "below_conduction_band_eV": 4.25}], "capture_of_a_carrier": {"charge_before": 0, "captures": "electron", "zero_phonon_line_eV": 4.25, "relaxation_energy_eV": 1.38, "mean_phonon_energy_meV": 59, "huang_rhys_factor": 23.2, "classical_barrier_to_nonradiative_capture_eV": 1.49, "emission_peak_if_radiative_eV": 2.87, "emission_width_at_300_K_eV": 0.75}}, "ground_state": {"method": "r²SCAN", "program": "our DFT code", "energy_above_hull_meV_per_atom": 0, "magnetic_order": "none"}, "notes_on_the_results": {"notes": ["The perfect crystal gains by a distortion that a defect or a carrier set off in another calculation, so it is probably unstable at 0 K, and these numbers are for the undistorted form.", "Charges from +1 to −1 were calculated, in a supercell of 84 atoms whose images lie 9.5 Å apart. There, at one mean-value k-point, away from Γ, VASP relaxed 69 defect structures with PBEsol, and then, with r²SCAN, the best at each charge that the defect held. A relaxation stops, often at its first step in the second functional, once it is predicted to gain under 4 meV more in the first or 8 meV in the second, and that gain is counted. One that runs out of steps may have up to 50 meV left. The size correction (after Kumagai and Oba) uses a static permittivity of 9.8 to 12.0 by axis. Each of three sites of Ge had its own search through the charges. The numbers here are for the site Ge1, on which the defect costs least in r²SCAN, to within 0.05 eV, at a charge of 0. Of the four sites that Ge has, only three were calculated.", "VASP then relaxed the perfect cell and four of the defect's structures in HSE06, on the same lattice. The perfect cell's atoms moved by up to 0.01 Å, which gained 0.05 eV, and the defect's structures were given the same moves beforehand. The valence-band top is the perfect cell's highest level, moved by r²SCAN's step from its k-point to the true top. The gap of 5.24 eV is HSE06's by our DFT code on r²SCAN's structure, plus the 0.04 eV by which relaxing widened it at the cell's k-point.", "The study in r²SCAN has these doubts. At a charge of +1 the second hole comes out 1.29 eV less deep than the first, but from plain r²SCAN, which tends to spread such carriers. So that charge may well lie lower, and its energy and levels aren't settled. By this method a hole also traps itself in the perfect crystal, by 0.94 eV, so no more than the rest of its depth binds it to the defect. The hybrid started only from its structures, so a level beside a charge of +1 isn't settled here either.", "With r²SCAN, VASP also relaxed the states that are stable or nearly so in a larger supercell, of 168 atoms whose images lie 12.6 Å apart, and corrected them likewise. That changed their energies by −0.02 eV at +1, +0.05 eV at 0 and −0.02 eV at −1. HSE06 wasn't run in that cell, and its energies at those charges are given the same changes.", "As the Fermi level rises through the gap, the defect's charge seems to go from +1 to 0, then −1. (+1/0) isn't settled, and came out 0.75 eV above the valence-band top and 4.49 eV below the conduction-band bottom. (0/−1) lies 0.99 eV above the valence-band top and 4.25 eV below the conduction-band bottom.", "Counting from the valence-band top, the study from r²SCAN's energies, in HSE06's gap of 5.20 eV on r²SCAN's structure, has (+1/0) unsettled at 0.36 eV; (0/−1) at 1.66 eV. That study's energy at a charge of 0 isn't plain r²SCAN's, whose self-interaction tends to spread a carrier. The trapped hole's energy is taken from its orbital, as calculated in the same structure without that carrier. Not all of that study's levels are settled.", "At a charge of −1, it has 6 O at 1.91 Å, where Ge had 6 O at 1.90 Å. At a charge of 0, with one unpaired electron and 73% of the atoms' spin on one O, it has 6 O at 1.86 to 2.07 Å, where Ge had 6 O at 1.90 Å. At a charge of +1, with two unpaired electrons and 75% of the atoms' spin on two O, it has 6 O at 1.83 to 2.09 Å, where Ge had 6 O at 1.90 Å.", "The defect's own relaxation in HSE06 gained 0.66 eV at +1, 0.02 eV at 0 and 0.02 eV at −1. With self-interaction taken out, the study in r²SCAN traps a hole 1.66 eV from the valence-band top, at a charge of 0. Methods can differ by half an eV or more on such a carrier, even on one structure.", "At a charge of 0 the defect can capture an electron from the conduction-band bottom, which frees 4.25 eV. The atoms then move, by 3.5 amu^½ Å in mass-weighted distance, and give 1.38 eV to phonons, so the emission peaks at 2.87 eV. Of that relaxation, 0.40 eV is the correction for the cell's size, mostly for the ions' polarisation beyond it. The motion and its forces are only those within the cell. By the forces that set off that motion, the phonons' mean energy is 59 meV, and so the Huang–Rhys factor is 23. That makes the band 0.68 eV wide at half its height in the cold, and 0.75 eV at 300 K. The two states' parabolas cross 1.5 eV up, which is the classical barrier to capture without light. Any error in HSE06's gap passes into these energies. Stiff modes rule the phonons' mean energy, so the Huang–Rhys factor is a lower bound. In our one test, HSE06 put the emission of C in GaN 0.6 eV too low.", "The levels on the other sites are only for information, and are from r²SCAN's energies in the first supercell, counted from HSE06's valence-band top. On Ge4 it costs 0.09 eV more in mid-gap, and has (+3/+2) at 0.28 eV; (+2/+1) at 0.96 eV; (+1/0) unsettled at 0.99 eV; (0/−1) at 1.80 eV. On Ge2 it costs 0.13 eV more in mid-gap, and has (+1/−1) at 1.59 eV.", "HSE06 often makes so wide a gap too narrow, by a few tenths of an eV or, in the widest, by over 2 eV, so levels may lie further from one edge or both than is given, and one just inside the true gap may be missed."]}, "run_times": {"this_property": ["Our DFT code, r²SCAN single point (42 atoms, 20 k-points): 28 s on 4 vCPUs (Intel Xeon 6975P-C).", "Our DFT code, HSE06 single point with band energies (42 atoms, 16 k-points, bands at 3 k-points): 3.6 min on 16 vCPUs (AMD EPYC).", "Our DFT code, r²SCAN single point with band energies (42 atoms, 45 k-points, bands at 4 k-points): 58 s on 4 vCPUs (Intel Xeon 6975P-C).", "Our DFT code, r²SCAN DFPT Γ-point phonons, permittivity and Born charges with their ground state (42 atoms, 20 k-points, further k-points of its own for the field's response): 2.7 min on 16 vCPUs (AMD EPYC).", "pydefect, finite-size charge corrections, 86 runs: 2 to 5 s each on 4 vCPUs, summing to 3.5 min.", "Its runs, timed or not, include those on the perfect crystal, and the semilocal search for the defect's structures."]}}